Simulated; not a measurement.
{"formula": "Bi7Ta3O18", "space_group": "C2/m", "property": "point defect", "of": {"defect": "Bi vacancy", "site": ["Bi", "8j", 0.1454, 0.2476, 0.3386]}, "method": {"name": "HSE06 supercell at one k-point, with the atoms relaxed from where r²SCAN left them after a search in PBEsol, and corrected for its size, with r²SCAN's changes of energy in a larger supercell of 224 atoms", "program": "VASP 6.6.1, with our DFT code for the band gap and the permittivities, and pydefect 0.10.1 for the correction", "known_error": "This sort of defect wasn't checked systematically, but donors' levels deeper than 0.1 eV were 0.3 eV from measured ones on average, and anion vacancies' 0.5 eV; those tests had no larger supercell and no relaxation in the hybrid."}, "notes": ["At a charge of −1 or above, the vacancy's holes can bond the anions around it in many ways. So further starting structures brought those anions together, or moved one towards the empty site. The most promising new structures, if any, were also relaxed in r²SCAN, and count where it finds them clearly lower. A still lower one isn't ruled out.", "Each charge's spin was chosen at a k-point that splits degenerate levels, and in PBEsol unless another came close there, so a higher one may be the true one. Only the nearest neighbours are listed, so longer bonds may be left out. An element's sites are numbered in the order in which the structure lists them.", "In such a compound of Bi and Ta, HSE06's gap may be too wide as well as too narrow, and the levels' depths err with it.", "The remaining notes are on the crystal's structure and ground state.", "With spin–orbit coupling a gap in r²SCAN is usually too narrow, so it needn't be nearer the real one than the gap without."], "caution": "Some of these results are doubtful; see the notes after them.", "values": {"host_band_gap_eV": 3.59, "stable_charges": null, "transition_levels": [{"charges": "+1/-1", "above_valence_band_eV": null, "below_conduction_band_eV": null}, {"charges": "-1/-3", "above_valence_band_eV": null, "below_conduction_band_eV": null}]}, "structure": {"cell": {"a": 32.29, "b": 7.612, "c": 6.66, "beta": 93.68}, "sites": [["Bi", "4i", 0.0514, 0, 0.1481], ["Bi", "4i", 0.1467, 0, 0.8189], ["Bi", "4i", 0.2482, 0, 0.5236], ["Bi", "4i", 0.3387, 0, 0.1873], ["Bi", "4i", 0.4441, 0, 0.9041], ["Bi", "8j", 0.1454, 0.2476, 0.3386], ["Ta", "4e", 0.25, 0.25, 0], ["Ta", "8j", 0.0563, 0.2498, 0.6154], ["O", "4h", 0, 0.2228, 0.5], ["O", "4i", 0.0686, 0, 0.5549], ["O", "4i", 0.1159, 0, 0.1639], ["O", "4i", 0.1689, 0, 0.5078], ["O", "4i", 0.2652, 0, 0.9594], ["O", "4i", 0.3169, 0, 0.5115], ["O", "4i", 0.3811, 0, 0.9289], ["O", "4i", 0.4516, 0, 0.3316], ["O", "8j", 0.0515, 0.1981, 0.8923], ["O", "8j", 0.0719, 0.2887, 0.3142], ["O", "8j", 0.1191, 0.2904, 0.642], ["O", "8j", 0.1902, 0.2038, 0.921], ["O", "8j", 0.2396, 0.2012, 0.2851]], "relaxed_in": "r²SCAN", "starting_structure": "a calculated one from the Materials Project"}, "ground_state": {"method": "r²SCAN", "program": "our DFT code", "energy_above_hull_meV_per_atom": 4, "magnetic_order": "none"}, "notes_on_the_results": {"notes": ["Charges from +1 to −3 were calculated, in a supercell of 112 atoms whose images lie 10.1 Å apart. There, at one mean-value k-point, away from Γ, VASP relaxed 106 defect structures with PBEsol, and then, with r²SCAN, the best at each charge that the defect held. A relaxation stops, often at its first step in the second functional, once it is predicted to gain under 4 meV more in the first or 8 meV in the second, and that gain is counted. One that runs out of steps may have up to 50 meV left. The size correction (after Kumagai and Oba) uses a static permittivity taken as 53 to 111 by axis. In our DFT code's perturbation theory with r²SCAN a polar vibration is too near zero in frequency to fix the permittivity, and that vibration is taken as real and very soft. Each of three sites of Bi had its own search through the charges. The numbers here are for the site Bi6, on which the defect costs least in r²SCAN, to within 0.1 eV, in mid-gap. Of the six sites that Bi has, only three were calculated.", "VASP then relaxed the perfect cell and five of the defect's structures in HSE06, on the same lattice. The perfect cell's atoms moved by up to 0.04 Å, which gained 0.14 eV, and the defect's structures were given the same moves beforehand. The valence-band top is the perfect cell's highest level, moved by r²SCAN's step from its k-point to the true top. The gap of 3.59 eV is HSE06's by our DFT code on r²SCAN's structure, plus the 0.05 eV by which relaxing widened it at the cell's k-point. These values leave out spin–orbit coupling, which narrows the ground state's gap by 0.31 eV.", "With r²SCAN, VASP also relaxed the states that are stable or nearly so in a larger supercell, of 224 atoms whose images lie 15.2 Å apart, and corrected them likewise. That changed their energies by −0.05 eV at +1, −0.16 eV at 0, −0.11 eV at −1 and −0.06 eV at −3. HSE06 wasn't run in that cell, and its energies at those charges are given the same changes. A still larger cell might move a level by up to as much again, either way.", "As the Fermi level rises through the gap, the defect's charge seems to go from +1 to −1, then −3. (+1/−1) isn't settled, and came out 0.71 eV above the valence-band top and 2.87 eV below the conduction-band bottom. It takes more than one electron at once (negative U), and there the charge 0 lies 0.29 eV higher. (−1/−3) isn't settled: at a charge of −2, the search for a trapped hole found only one that has at most a quarter of its orbital on any one atom, and whose depth this method can't give. Such a carrier can still be a small polaron that one atom shares with its neighbours. By r²SCAN or r²SCAN+rVV10, with the self-interaction taken out, most that we examined had over two thirds of their orbital on seven atoms. Whatever that state's energy, the charges −1 and −3 cross 0.75 eV above the valence-band top and 2.84 eV below the conduction-band bottom. The charge of −1 may not be stable at all, since the state at a charge of −2 may lie lower.", "Counting from the valence-band top, the study from r²SCAN's energies, in HSE06's gap of 3.54 eV on r²SCAN's structure, has (+1/0) at 0.26 eV; (0/−1) at 0.54 eV; (−1/−3) unsettled at 0.77 eV. Not all of that study's levels are settled.", "At a charge of −3, its 5 nearest O (at first 2.24 to 2.46 Å away) move about 0.25 Å outwards. At a charge of −1, its 5 nearest O (at first 2.24 to 2.46 Å away) move by 0.1 to 0.4 Å outwards. At a charge of +1, with two unpaired electrons and 96% of the atoms' spin on two O, one O atom nearby moves 1.6 Å towards the site, and then has 1 O at 1.21 Å, while one other O atom moves 1.3 Å towards the site.", "The defect's own relaxation in HSE06 gained 0.18 eV at +1, 0.14 eV at 0, 0.13 eV at −1 and 0.06 eV at −3.", "The following capture's numbers are only for information, and aren't settled, since one of its two states isn't counted as stable. At a charge of +1 the defect can capture an electron from the conduction-band bottom, which frees 2.58 eV. The atoms then rearrange, by 19.4 amu^½ Å in mass-weighted distance, and give 1.80 eV to phonons, so the emission peaks at 0.78 eV. Of that relaxation, 0.26 eV is the correction for the cell's size, mostly for the ions' polarisation beyond it. The motion and its forces are only those within the cell. An atom moves by 1.5 Å or more, so that distance is too long if a like site lies nearer. By the forces that set off that motion, the phonons' mean energy is 85 meV, and so the Huang–Rhys factor is 21. That makes the band 0.92 eV wide at half its height in the cold, and 0.96 eV at 300 K. The two states' parabolas cross 0.09 eV up, which is the classical barrier to capture without light. Any error in HSE06's gap passes into these energies. This capture is at the level (+1/0), 1.01 eV above the valence-band top and 2.58 eV below the conduction-band bottom. That isn't among the levels above, since the state at a charge of 0 misses being stable by 0.29 eV where it comes nearest. In that state, with one unpaired electron and 64% of the atoms' spin on two O and one Bi, its 5 nearest O (at first 2.24 to 2.46 Å away) move by 0.1 to 0.4 Å outwards.", "The levels on the other sites are only for information, and are from r²SCAN's energies in the first supercell, counted from HSE06's valence-band top. On Bi2 it costs 0.28 eV more in mid-gap, and has (+2/+1) at 0.27 eV; (+1/−1) at 0.72 eV; (−1/−3) unsettled at 0.74 eV, though that isn't settled. On Bi5 it costs 0.63 eV more in mid-gap, and has (+1/0) at 0.83 eV; (0/−3) at 0.84 eV, though that isn't settled. On Bi2 the levels aren't settled, since the perfect crystal itself gains by the distortion that the defect sets off. On Bi5 the levels aren't settled, since at a charge of +1 the whole cell rearranged. Started from the same rearrangement, the perfect supercell gains nothing that matters in PBEsol, so the rearrangement is the defect's own, and reaches too far for this cell. Another site is within 0.1 eV of the cheapest somewhere in the gap, and its donor and acceptor levels may differ from the reported site's by over 0.25 eV, so the real crystal may have both sites' levels. So a lower state on another site may have been missed.", "These further numbers aren't settled. A state at a charge of −2 isn't counted, since a carrier is held only weakly or loosely, and a distortion that wasn't calculated might trap it. If it is counted, then by HSE06's own states, at +1, 0, −1, −2 and −3, the metastable (−2/−3) lies 0.40 eV above the valence-band top, and the uncounted state at a charge of −2 misses being stable by 0.35 eV.", "Another form of this crystal is 1 meV per atom lower, so this one may be unstable to a distortion that this supercell can't hold.", "The remaining notes are on the crystal's structure and ground state.", "The ground state's band edges weren't searched for again with spin–orbit coupling, so its gap with that may be too wide.", "Without spin–orbit coupling, a wide gap in r²SCAN of an oxide of Bi is typically within about 10% of the measured edge of absorption."]}, "run_times": {"this_property": ["Our DFT code, r²SCAN single point (56 atoms, 12 k-points): 10 s on 16 vCPUs (AMD EPYC).", "Our DFT code, HSE06 single point with band energies (56 atoms, 12 k-points, bands at 5 k-points): 8.0 min on 32 vCPUs (AMD EPYC).", "Our DFT code, r²SCAN single point with band energies (56 atoms, 25 k-points, bands at 4 k-points): 17 s on 16 vCPUs (AMD EPYC).", "Our DFT code, r²SCAN DFPT Γ-point phonons, permittivity and Born charges with their ground state (56 atoms, 25 k-points, further k-points of its own for the field's response): 9.6 min on 16 vCPUs (AMD EPYC).", "pydefect, finite-size charge corrections, 149 runs: 2 to 11 s each on 4 vCPUs, summing to 7.3 min.", "Its runs, timed or not, include those on the perfect crystal, and the semilocal search for the defect's structures."]}}